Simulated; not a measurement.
{"formula": "ThPtGa", "space_group": "P-62m", "property": "Bader charges", "method": {"name": "r²SCAN, with Bader's analysis of the density", "program": "our DFT code", "known_error": "In our tests on over 100 crystals, our DFT code's and VASP's mean charges of an element differed by 0.01 e in the median, and by about 0.3 e at most, in perchlorates, where our DFT code's match a calculation with all the electrons."}, "notes": ["Sites are numbered by element in the order of the structure's list, and are given only where an element's atoms differ by 0.05 e or more.", "A Bader charge is not an oxidation state: in a salt it's usually smaller, and in an alloy it also counts how the atoms share the space.", "Our own script averages the atoms' charges, and gives any maximum of the density on a bond between two like atoms of a non-metal or metalloid to those atoms.", "Electrons between the atoms, as in an electride, count as an atom's unless the density has a maximum there.", "The values leave out spin–orbit coupling."], "caution": "The crystal's structure or ground state is in some doubt; see the notes after the results.", "structure": {"cell": {"a": 7.347, "c": 4.092}, "sites": [["Th", "3f", 0.4146, 0, 0], ["Pt", "1a", 0, 0, 0], ["Pt", "2d", "1/3", "2/3", 0.5], ["Ga", "3g", 0.7609, 0, 0.5]], "relaxed_in": "r²SCAN", "starting_structure": "a calculated one from the Materials Project"}, "values": {"mean_charges_e": {"Th": 1.8, "Pt": -1.78, "Ga": -0.02}, "charges_of_unlike_sites_e": {"Pt1": -1.63, "Pt2": -1.85}, "mean_basin_volumes_Å3": {"Th": 21.6, "Pt": 25.1, "Ga": 17.1}}, "ground_state": {"method": "r²SCAN", "program": "our DFT code", "energy_above_hull_meV_per_atom": 0, "magnetic_order": "none"}, "notes_on_the_results": {"notes": ["The remaining notes are on the crystal's structure and ground state.", "Learned potentials relaxed some other structures of this formula and put them higher, and DFT didn't calculate them, so one may still be lower."]}, "run_times": {"this_property": ["Our DFT code, r²SCAN single point with Bader charges (9 atoms, 588 k-points): 36 s on 4 vCPUs (AMD EPYC)."]}}